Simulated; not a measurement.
{"formula": "Sr2YRh4Sb3", "space_group": "P-4m2", "property": "Mössbauer parameters", "of": {"nucleus": "121Sb"}, "method": {"name": "r²SCAN", "program": "dft", "known_error": "In our tests its isomer shifts missed 16 measured ones by 0.5 mm/s on average, and its quadrupole couplings missed 83 measured ones of various elements, three of them Sb's, by 10% in the median."}, "notes": ["The parameters are for atoms at rest. Velocities are for the γ ray of 37.13 keV. The coupling is eQVzz, for the ground level's tabulated quadrupole moment Q of −543 mb (Stone, IAEA, INDC(NDS)-0833, 2021). A site's number counts its element's sites in the structure's order.", "The isomer shift is against InSb, from the density at the nucleus by a straight line that is fitted to the measured shifts of 16 sites. In our tests that line put InSb itself at +0.47 mm/s, and not at zero. How well it ranks similar crystals hasn't been tested.", "Spin–orbit coupling is left out, which can move the gradients at and beside Sb. In our tests it moved some heavy elements' by next to nothing, and Bi's in Bi₂Se₃ by over half."], "structure": {"cell": {"a": 4.454, "c": 11.329}, "sites": [["Sr", "2g", 0, 0.5, 0.2639], ["Y", "1a", 0, 0, 0], ["Rh", "1c", 0.5, 0.5, 0.5], ["Rh", "1d", 0, 0, 0.5], ["Rh", "2g", 0, 0.5, 0.8559], ["Sb", "1b", 0.5, 0.5, 0], ["Sb", "2g", 0, 0.5, 0.6269]], "relaxed_in": "r²SCAN", "starting_structure": "a calculated one from the Alexandria database"}, "values": {"sites": {"Sb1": {"isomer_shift_mm_per_s": 2.24, "quadrupole_coupling_mm_per_s": -4.24, "Vzz_1e21_V_per_m2": 9.68, "asymmetry": 0, "Vzz_axis": "along c"}, "Sb2": {"isomer_shift_mm_per_s": 1.92, "quadrupole_coupling_mm_per_s": 3.32, "Vzz_1e21_V_per_m2": -7.56, "asymmetry": 0.4, "Vzz_axis": "along c (towards a neighbouring Rh)"}}, "mean_isomer_shift_mm_per_s": 2.03}, "ground_state": {"method": "r²SCAN", "program": "dft", "energy_above_hull_meV_per_atom": 18, "magnetic_order": "none"}, "notes_on_the_results": {"notes": ["By Löwdin's projections, Sb1's valence shell holds 1.44 s and 3.62 p electrons, of which the p orbital along the axis of Vzz holds 1.17 electrons, and the two across it 1.22 each on average; Sb2's valence shell holds 1.45 s and 3.42 p electrons, of which the p orbital along the axis of Vzz holds 1.15 electrons, and the two across it 1.13 each on average. These counts move charge from anions to cations, so they compare only between sites with like neighbours, and to about 0.03 electron. In our tests an imbalance of under 0.2 electron followed the gradient poorly. In a few test crystals an s electron was worth about −19 mm/s of shift, and a p electron +1."]}, "run_times": {"this_property": ["r²SCAN single point with electric field gradients (10 atoms, 1,620 k-points): 30 s on 16 vCPUs (AMD EPYC).", "r²SCAN single point with electric field gradients (10 atoms, 784 k-points): 55 s on 4 vCPUs (AMD EPYC).", "r²SCAN single point (10 atoms, 384 k-points): 44 s on 4 vCPUs (AMD EPYC).", "Together these used 15 vCPU-minutes."]}}